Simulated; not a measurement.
{"fragment": "PH", "formula": "PH", "face": "Co(0001)", "about": "Part of a network of reactions for the thermal atomic layer deposition of Co on itself. The slab was cut from the crystal at rev-vdW-DF2's lattice (a = 2.478, c = 4.003 Å), and is 6.0 Å thick, with its lowest 50% of atoms held. It's a magnet in rev-vdW-DF2, with up to 1.7 μB on an atom, and the learned potentials that proposed its structures take no spin. In rev-vdW-DF2's tests of this slab with Cl, CO and an adatom, a finer k-mesh than the energies' moved an energy of adsorption by up to 0.02 eV (1.2%), a wider cell (where the site was the same) by 0.01 eV (0.7%), and more held layers by 0.02 eV (0.9%), where the percentages are of those energies' mean size. r²SCAN+rVV10 makes the clean slab a stronger magnet than rev-vdW-DF2 does (1.80 μB an atom against 1.67), and can stand apart on it: counted from CH₄ and H₂, it puts a C atom 0.67 eV higher, against at most 0.13 on the pure metals without spin.", "method": "Plane-wave PAW DFT. rev-vdW-DF2 made the structures and vibrations, from starts that learned potentials proposed, and r²SCAN+rVV10, optB88-vdW and RPBE are single points on those structures. optB88-vdW is close kin to rev-vdW-DF2, so their agreement shows little, and RPBE has no dispersion, so it binds large fragments too weakly. A star marks what is adsorbed. Each fragment is alone in its cell on a clean face, where a film that grows is crowded and rough. Energies are electronic, with no zero-point energy unless they say so. The slab is Co64, with its lowest 32 atoms held, in a cell of 0.85 nm² by 22.5 Å, with a dipole correction. Its k-mesh is 2×2 shifted for structures and 3×3 shifted for energies, which are extrapolated from a Gaussian smearing of 0.2 eV. Each energy had a search for lower electronic states. rev-vdW-DF2's also tested for a magnet, and the other methods have spin only where it found one. Free molecules and solids were relaxed in rev-vdW-DF2 too, in cells and meshes of their own, and each method has one cutoff for them and the slab. Atoms count as bonded within 1.22 times the sum of their covalent radii plus 0.1 Å, and hollows of different stacking aren't told apart. Wavenumbers are with the slab held still, so by the reduced mass the stretch of a bond to one of its atoms is too low, by up to about half where that atom is much the lighter.", "search": "The learned potential PET-MAD relaxed 32 starts, which were made by docking it at random sites. It then tried 16 changes to the lowest. Another learned potential relaxed 48 more starts. DFT relaxed 3 of the proposed structures.", "known_errors": ["Against 9 binding energies of H, O and small molecules on Ru, Rh and Ir, derived from measurements, the mean absolute error was 0.33 eV (29% of the mean size) in rev-vdW-DF2, 0.49 (43%) in r²SCAN+rVV10, 0.33 (29%) in optB88-vdW and 0.29 (25%) in RPBE. In rev-vdW-DF2, all of them were too strong. RPBE's error is mostly that of NH₃ and two alkanes, which it binds too weakly or not at all. In rev-vdW-DF2, 7 differences between them of over 0.2 eV (0.61 on average) were 25% off, and 100% had the right sign. So rev-vdW-DF2 missed our pass mark (0.2 eV and 25%, with differences under 50% off and 85% right in sign). Trends between faces are barely tested. No measured case had a halogen, a precursor or a large ligand, or was on Mo or a compound.", "A random 75 early fragments were searched again, about three times as hard and from another seed. In rev-vdW-DF2 that found a state over 0.1 eV lower (3% of a mean formation energy) in 6 of them, by at most 0.8 eV. The larger ones among them had had about 50 to 65 starts on PET-MAD, where later ones have 112."], "first_starts_that_became_something_else_on_PET-MAD": {"H* + P*": 21}, "formation_energy_eV": {"reaction": "PH3(g) → PH* + H2(g)", "rev-vdW-DF2": -1.51, "r²SCAN+rVV10": -1.35, "optB88-vdW": -1.42, "RPBE": -0.9, "range": "0.61 eV, 47% of their mean size (0.16 eV without RPBE)", "signs": "agree"}, "in_rev-vdW-DF2": {"bonded": "P to 3 Co", "bonds_to_the_slab_Å": {"P1–Co(s)": [2.15, 2.15, 2.15]}, "own_bonds_Å": {"P1–H2": 1.43}, "bader_charge_e": -0.19, "bader_charges_e": {"P1": 0.21, "H2": -0.4}, "work_function_eV": {"clean": 5.21, "with_it": 4.89}, "d_band_centre_of_the_bonded_atoms_when_clean_eV": -1.39, "moment_of_the_cell_μB": {"clean": 106.89, "with_it": 105.23}, "largest_move_of_a_slab_atom_Å": 0.1, "wavenumbers_cm-1": "208 211 352 407 413 2253", "poses_and_their_eV_above_it_on_the_structures_mesh": [["P to 3 Co", 0.0], ["P to 3 Co", 0.05]], "structure_Å": "P1 0.00 0.00 1.55; H2 -0.01 0.00 2.98; Co(s) -1.31 -0.76 0.03; Co(s) 1.32 -0.76 0.03; Co(s) 0.00 1.52 0.03"}, "run_times": ["a search for a fragment's poses with the learned potential PET-MAD (66 atoms): 144 s on 16 vCPUs (Intel Xeon).", "relaxations with a learned potential, and not DFT (66 atoms): 5 s on one shared H100.", "rev-vdW-DF2 relaxation of a slab, 4 runs (64 to 66 atoms): 78 to 291 s each on 16 vCPUs (AMD EPYC, Intel Xeon).", "rev-vdW-DF2 single point on a slab, with a search for lower electronic states, 3 runs (64 to 66 atoms): 138 to 294 s each on 16 vCPUs (AMD EPYC, Intel Xeon).", "r²SCAN+rVV10 single point on a slab, with a search for lower electronic states, 2 runs (64 to 66 atoms): 241 to 996 s each on 16 vCPUs (AMD EPYC, Intel Xeon).", "optB88-vdW single point on a slab, with a search for lower electronic states, 2 runs (64 to 66 atoms): 277 to 352 s each on 16 vCPUs (Intel Xeon).", "RPBE single point on a slab, with a search for lower electronic states, 2 runs (64 to 66 atoms): 124 to 166 s each on 16 vCPUs (AMD EPYC).", "rev-vdW-DF2 force constants of an adsorbate by finite differences in the DFT code (66 atoms): 383 s on 16 vCPUs (AMD EPYC)."]}